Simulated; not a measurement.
{"formula": "Ba4Ta2WO12", "space_group": "R3m", "property": "electric field gradients and quadrupole couplings", "method": {"name": "r²SCAN", "program": "dft", "known_error": "In our tests on 74 crystals, 83 quadrupole couplings of various elements lay typically 10% from the measured ones, and within 25% four times in five, though small ones can be far off."}, "notes": ["The gradients are for atoms at rest. Vzz is the tensor's principal value of largest size. A coupling is the size of eQVzz/h, for the isotope's tabulated quadrupole moment Q (Stone, IAEA, INDC(NDS)-0833, 2021). A site's number counts its element's sites in the structure's order.", "Spin–orbit coupling is left out, which can move the gradients at and beside Ta and W. In our tests it moved some heavy elements' by next to nothing, and Bi's in Bi₂Se₃ by over half.", "We haven't compared a gradient at W with measurement, so the known error doesn't cover it.", "The remaining notes are on the crystal's structure and ground state.", "In a wide-gap oxide of Ti, V, Nb, Ta, Mo or W, the gap in r²SCAN is typically 0 to 15% below the measured edge of absorption, by our tests.", "With spin–orbit coupling a gap in r²SCAN is usually too narrow, so it needn't be nearer the real one than the gap without."], "structure": {"cell": {"a": 5.779, "c": 28.181}, "sites": [["Ba", "3a", 0, 0, 0], ["Ba", "3a", 0, 0, 0.1505], ["Ba", "3a", 0, 0, 0.4218], ["Ba", "3a", 0, 0, 0.5782], ["Ta", "3a", 0, 0, 0.2883], ["Ta", "3a", 0, 0, 0.7105], ["W", "3a", 0, 0, 0.8671], ["O", "9b", 0.1634, 0.8366, 0.7418], ["O", "9b", 0.1639, 0.8361, 0.3269], ["O", "9b", 0.1654, 0.8346, 0.9137], ["O", "9b", 0.1754, 0.8246, 0.5026]], "relaxed_in": "r²SCAN", "starting_structure": "a guess, made by putting other elements into another crystal's structure, and relaxing or resizing it with learned potentials"}, "values": {"sites": {"Ba1": {"Vzz_1e21_V_per_m2": -4.63, "asymmetry": 0.0, "isotope": "137Ba", "quadrupole_coupling_size_MHz": 26.4, "highest_NQR_line_MHz": 13.2}, "Ba2": {"Vzz_1e21_V_per_m2": -4.03, "asymmetry": 0.0, "isotope": "137Ba", "quadrupole_coupling_size_MHz": 23.0, "highest_NQR_line_MHz": 11.5}, "Ba3": {"Vzz_1e21_V_per_m2": 5.02, "asymmetry": 0.0, "isotope": "137Ba", "quadrupole_coupling_size_MHz": 28.6, "highest_NQR_line_MHz": 14.3}, "Ba4": {"Vzz_1e21_V_per_m2": -2.48, "asymmetry": 0.0, "isotope": "137Ba", "quadrupole_coupling_size_MHz": 14.1, "highest_NQR_line_MHz": 7.07}, "Ta1": {"Vzz_1e21_V_per_m2": 6.98, "asymmetry": 0.0, "isotope": "181Ta", "quadrupole_coupling_size_MHz": 535, "highest_NQR_line_MHz": 115}, "Ta2": {"Vzz_1e21_V_per_m2": 17.1, "asymmetry": 0.0, "isotope": "181Ta", "quadrupole_coupling_size_MHz": 1307, "highest_NQR_line_MHz": 280}, "W": {"Vzz_1e21_V_per_m2": 14.7, "asymmetry": 0.0}, "O1": {"Vzz_1e21_V_per_m2": -1.88, "asymmetry": 0.4, "Vzz_axis": "at 33° to its shortest bond (to Ta)", "isotope": "17O", "quadrupole_coupling_size_MHz": 1.17, "highest_NQR_line_MHz": 0.34}, "O2": {"Vzz_1e21_V_per_m2": 2.3, "asymmetry": 0.26, "Vzz_axis": "towards a neighbouring Ta", "isotope": "17O", "quadrupole_coupling_size_MHz": 1.42, "highest_NQR_line_MHz": 0.421}, "O3": {"Vzz_1e21_V_per_m2": 3.93, "asymmetry": 0.02, "Vzz_axis": "towards a neighbouring Ta", "isotope": "17O", "quadrupole_coupling_size_MHz": 2.43, "highest_NQR_line_MHz": 0.729}, "O4": {"Vzz_1e21_V_per_m2": -1.38, "asymmetry": 0.47, "Vzz_axis": "at 44° to its shortest bond (to W)", "isotope": "17O", "quadrupole_coupling_size_MHz": 0.855, "highest_NQR_line_MHz": 0.246}}}, "ground_state": {"method": "r²SCAN", "program": "dft", "energy_above_hull_meV_per_atom": 0, "magnetic_order": "none"}, "notes_on_the_results": {"notes": ["By Löwdin's projections, O1's p orbital along the axis of Vzz holds 1.65 electrons, and the two across it 1.63 each on average; O2's p orbital along the axis of Vzz holds 1.63 electrons, and the two across it 1.68 each on average; O3's p orbital along the axis of Vzz holds 1.61 electrons, and the two across it 1.69 each on average. These counts move charge from anions to cations, so they compare only between sites with like neighbours, and to about 0.03 electron. In our tests an imbalance of under 0.2 electron followed the gradient poorly."]}, "run_times": {"this_property": ["r²SCAN single point with electric field gradients (19 atoms, 196 k-points): 24 s on 4 vCPUs (AMD EPYC).", "r²SCAN single point (19 atoms, 196 k-points): 33 s on 4 vCPUs (AMD EPYC).", "Together these used 3.8 vCPU-minutes."]}}